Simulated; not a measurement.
{"formula": "FeSn2(CN)6", "space_group": "P-3", "property": "band gap under pressure", "method": {"name": "r²SCAN+rVV10, from cells of slightly less and more volume with the shape and atoms relaxed, at 0 K", "program": "dft", "known_error": "In our tests of r²SCAN on nine mostly stiff crystals without moments, the gap's dE/d ln V was on average 1.0 eV from the measured one and its dE/dP 7 meV per GPa, though a soft crystal's error per GPa can be many times that."}, "notes": ["Its molecules, chains or layers are only weakly bound to one another, so the modulus, and any slope per GPa, is rough.", "The slopes leave out spin–orbit coupling, which can change them.", "The remaining notes are on the crystal's structure and ground state.", "The gap in r²SCAN+rVV10 is typically 20 to 30% too narrow, by our tests."], "caution": "Some of these results are doubtful; see the notes after them.", "values": {"gap_slope_with_pressure_meV_per_GPa": -92.1, "gap_slope_with_log_volume_eV": 2.02, "least_direct_gap_slope_with_log_volume_eV": 0.84, "hydrostatic_bulk_modulus_GPa": 21.9}, "structure": {"cell": {"a": 7.132, "c": 5.217}, "sites": [["Fe", "1a", 0, 0, 0], ["Sn", "2d", "1/3", "2/3", 0.4143], ["C", "6g", 0.0775, 0.2459, 0.8002], ["N", "6g", 0.1217, 0.4038, 0.6859]], "relaxed_in": "r²SCAN+rVV10", "starting_structure": "a calculated one from the Materials Project"}, "ground_state": {"method": "r²SCAN+rVV10", "program": "dft", "energy_above_hull_meV_per_atom": 249, "band_gap_eV": 3.74, "band_gap_with_spin_orbit_eV": 3.71, "magnetic_order": "none"}, "notes_on_the_results": {"notes": ["With 2% less and more volume (steps of 0.02 in ln V), and the shape and atoms relaxed, the pressure changes by +0.48 and −0.40 GPa, which is a bulk modulus of 21.9 GPa. Each 1% of volume changes a by 0.16% and c by 0.67%.", "The r²SCAN+rVV10 gap changes by −42 meV when squeezed and by +38 meV when stretched, so dE/d ln V is 2.02 eV and dE/dP is −92.1 meV per GPa.", "The least direct gap changes by −18 meV when squeezed and by +16 meV when stretched, so its dE/d ln V is 0.84 eV and its dE/dP is −38.5 meV per GPa.", "A slope of under 1 eV in the volume is within the method's error, so even its sign is unsure."]}, "run_times": {"this_property": ["r²SCAN+rVV10 relaxation in a fixed cell, 5 runs (15 atoms, 162 k-points): from 6 s (1 step) to 16 s (5 steps) on 16 vCPUs, summing to 51 s.", "r²SCAN+rVV10 single point with band energies, 3 runs (15 atoms, 48 k-points, bands at 21 k-points): 13 to 14 s each on 4 vCPUs (AMD EPYC), summing to 40 s.", "Together these used 16 vCPU-minutes."]}}